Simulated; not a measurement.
{"formula": "InAl3As4", "space_group": "P-43m", "property": "point defect", "of": {"defect": "In on Al's site"}, "method": {"name": "HSE06 supercell at one k-point, with the atoms relaxed from where r²SCAN left them after a search in PBEsol, and corrected for its size, with r²SCAN's changes of energy in a larger supercell of 96 atoms", "program": "VASP 6.6.1, with our DFT code for the band gap and the permittivities, and pydefect 0.10.1 for the correction", "known_error": "This sort of defect wasn't checked systematically, but donors' levels deeper than 0.1 eV were 0.3 eV from measured ones on average, and anion vacancies' 0.5 eV; those tests had no larger supercell and no relaxation in the hybrid."}, "notes": ["An electron that might trap itself beside it wasn't sought. Only the nearest neighbours are listed, so longer bonds may be left out.", "The remaining notes are on the crystal's structure and ground state.", "The gap in r²SCAN is typically 20 to 30% too narrow, by our tests."], "structure": {"cell": {"a": 5.78}, "sites": [["In", "1a", 0, 0, 0], ["Al", "3c", 0, 0.5, 0.5], ["As", "4e", 0.2606, 0.2606, 0.2606]], "relaxed_in": "r²SCAN", "starting_structure": "an ordered model of a disordered alloy, made by putting other elements into a structure from the Materials Project or the Crystallography Open Database and relaxing it with the learned potential PET-OMat"}, "values": {"host_band_gap_eV": 2.18, "stable_charges": [0], "transition_levels": []}, "ground_state": {"method": "r²SCAN", "program": "our DFT code", "energy_above_hull_meV_per_atom": 11, "magnetic_order": "none"}, "notes_on_the_results": {"notes": ["Charges from +2 to −2 were calculated, in a supercell of 48 atoms whose images lie 10.0 Å apart. There, at one mean-value k-point, away from Γ, VASP relaxed 13 defect structures with PBEsol, and then, with r²SCAN, the best at each charge that the defect held. A relaxation stops, often at its first step in the second functional, once it is predicted to gain under 4 meV more in the first or 8 meV in the second, and that gain is counted. One that runs out of steps may have up to 50 meV left. The size correction (after Kumagai and Oba) uses a static permittivity of 11.2.", "VASP then relaxed the perfect cell and one of the defect's structures in HSE06, on the same lattice. The perfect cell's atoms hardly moved. The valence-band top is the perfect cell's highest level, moved by r²SCAN's step from its k-point to the true top, and the gap of 2.2 eV is HSE06's by our DFT code.", "With r²SCAN, VASP also relaxed the states that are stable or nearly so in a larger supercell, of 96 atoms whose images lie 14.2 Å apart, and corrected them likewise. That changed their energies by +0.01 eV at 0. HSE06 wasn't run in that cell, and its energies at those charges are given the same changes.", "The defect is neutral at every Fermi level, with no level found in the gap. No positive state was found to be stable in the gap. No negative state was found to be stable in the gap.", "Counting from the valence-band top, the study from r²SCAN's energies, in the same gap, has no level in the gap.", "At a charge of 0, it has 4 As at 2.62 Å, where Al had 4 As at 2.47 Å.", "The defect's own relaxation in HSE06 gained 0.00 eV at 0."]}, "run_times": {"this_property": ["Our DFT code, r²SCAN single point (8 atoms, 54 k-points): 5 s on 4 vCPUs (AMD EPYC).", "Our DFT code, HSE06 single point (8 atoms, 54 k-points): 14 s on 16 vCPUs (AMD EPYC).", "Our DFT code, r²SCAN single point with band energies (8 atoms, 5×5×5 k-mesh, bands at 4 k-points): 5 s on 4 vCPUs (AMD EPYC).", "Our DFT code, r²SCAN DFPT Γ-point phonons, permittivity and Born charges with their ground state (8 atoms, 5×5×5 k-mesh, further k-points of its own for the field's response): 29 s on 16 vCPUs (AMD EPYC).", "pydefect, finite-size charge corrections, 12 runs: 2 to 3 s each on 4 vCPUs (AMD EPYC), summing to 29 s.", "Its runs, timed or not, include those on the perfect crystal, and the semilocal search for the defect's structures."]}}